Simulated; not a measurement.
{"formula": "Y2In2SeS3", "space_group": "P3m1", "property": "Bader charges", "method": {"name": "r²SCAN+rVV10, with Bader's analysis of the density", "program": "our DFT code", "known_error": "In our tests on over 100 crystals, our DFT code's and VASP's mean charges of an element differed by 0.01 e in the median, and by about 0.3 e at most, in perchlorates, where our DFT code's match a calculation with all the electrons."}, "notes": ["A Bader charge is not an oxidation state: in a salt it's usually smaller, and in an alloy it also counts how the atoms share the space.", "Our own script averages the atoms' charges, and gives any maximum of the density on a bond between two like atoms of a non-metal or metalloid to those atoms."], "caution": "The crystal's structure or ground state is in some doubt; see the notes after the results.", "values": {"mean_charges_e": {"Y": 1.98, "In": 0.68, "Se": -1.28, "S": -1.35}, "mean_basin_volumes_Å3": {"Y": 14.6, "In": 28.1, "Se": 32.4, "S": 29.9}}, "structure": {"cell": {"a": 3.983, "c": 15.096}, "sites": [["Y", "1a", 0, 0, 0], ["Y", "1a", 0, 0, 0.4925], ["In", "1b", "1/3", "2/3", 0.2438], ["In", "1c", "2/3", "1/3", 0.7508], ["Se", "1b", "1/3", "2/3", 0.6049], ["S", "1b", "1/3", "2/3", 0.9022], ["S", "1c", "2/3", "1/3", 0.1015], ["S", "1c", "2/3", "1/3", 0.3953]], "relaxed_in": "r²SCAN+rVV10", "starting_structure": "a calculated one from the Open Quantum Materials Database"}, "ground_state": {"method": "r²SCAN+rVV10", "program": "our DFT code", "energy_above_hull_meV_per_atom": 87, "magnetic_order": "none"}, "notes_on_the_results": {"notes": ["The remaining notes are on the crystal's structure and ground state.", "At its size, the gap in r²SCAN+rVV10 is typically 20 to 40% too narrow, by our tests, and can be under half the real one."]}, "run_times": {"this_property": ["Our DFT code, r²SCAN+rVV10 single point with Bader charges (8 atoms, 225 k-points): 28 s on 4 vCPUs (AMD EPYC)."]}}